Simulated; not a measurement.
{"material": "HfS₃ on SnS", "family": "stacked monolayers of unlike semiconductors", "design": {"first": "SnS", "second": "HfS3"}, "what": "The band offsets of one monolayer on another. The barrier for an electron is the second sheet's conduction edge less the first's, and for a hole the first's valence edge less the second's. Where a sheet's two faces are of different elements, the one named last faces the other sheet. A polar sheet's free structure may be given either way up. No sheet's stability was tested. Structures are Cartesian, in Å.", "method": "Each free sheet is relaxed in r²SCAN+rVV10 within its structure type, after a rough relaxation in PBEsol. Its band edges against the vacuum are HSE06's, with r²SCAN's shift by spin–orbit coupling. A slightly strained common cell, relaxed in r²SCAN+rVV10, adds the dipole that joining makes. It stands for a twisted or incommensurate stack, on which the spacing and binding depend. The sheets' mixing of states and screening of each other are left out, as are excitons, and an alloy is one ordered cell. All is in VASP, without spin polarisation.", "check_against_measurements": {"summary": "No barrier for electrons was scored against a measurement in this family. Five between dichalcogenides of Mo, W or Pt were missed by 0.07 eV on average (Baranowski 2017, Li 2021, Catanzaro 2023, Zhao 2024, Zhang 2025). The one that was found for another sheet, from MoS₂ into BN, is converted from two measurements for holes that disagree (Xing 2020, Huberich 2026), and the calculation is 1.3 eV under their mean. The barrier for holes failed its check, mostly through doubtful measurements that it missed by up to 2.8 eV, as from WSe₂ into SnS₂ (Zribi 2019). It was 0.4 to 0.5 eV too small into BN from three dichalcogenides (Ulstrup 2019, Sushko 2020, Magorrian 2022), and 0.4 too large from MoSe₂ into PbI₂ (Xiao 2020). From WS₂ into GaS it is 0.97 eV, against 0.58 for stoichiometric GaS and 0.92 for a sulphur-poor film (Lu 2021). The least change below is a guess from those misses. No binding energy was checked.", "properties": {"barrier for electrons": {"bar": "unchecked", "least_change_taken_as_resolved": "0.6 eV"}}, "failed": {"barrier for holes": "an error in a change of 1.12 eV, against a bar of 0.35 and 1.07 for predicting no change, mostly through three doubtful measurements among nine"}}, "first": {"name": "SnS", "formula": "SnS", "structure_type": "puckered, like black phosphorus", "edges_against_the_facing_vacuum_eV": {"r2SCAN": {"valence": -4.925, "conduction": -3.03}, "HSE06": {"valence": -5.128, "conduction": -2.912}, "HSE06_with_spin_orbit_shift": {"valence": -5.123, "conduction": -2.997}}, "edges_in_this_cell's_zone": ["0.56 Å⁻¹ from Γ", "0.66 Å⁻¹ from Γ"], "gap_eV": 2.126, "least_direct_gap_eV": 2.324, "vacuum_rise_from_far_to_facing_side_eV": -0.0, "before_relaxing": {"symbols": ["Sn", "S", "Sn", "S"], "cell": [[4.026, 0.0, 0.0], [0.0, 4.4408, 0.0], [0.0, 0.0, 16.5864]], "positions": [[0.0, 0.177632, 9.5864], [2.013, 2.042768, 9.5864], [2.013, 2.398032, 7.0], [0.0, -0.177632, 7.0]]}, "relaxed": {"symbols": ["Sn", "S", "Sn", "S"], "cell": [[3.966142, 0.0, 0.0], [0.0, 4.347258, 0.0], [0.0, 0.0, 16.953471]], "positions": [[0.0, 0.215361, 9.953471], [1.983071, 1.958268, 9.53263], [1.983071, 2.38899, 7.0], [0.0, 4.131897, 7.420841]]}}, "second": {"name": "HfS3", "formula": "HfS3", "structure_type": "chains of trigonal prisms, like ZrSe₃", "edges_against_the_facing_vacuum_eV": {"r2SCAN": {"valence": -6.212, "conduction": -4.74}, "HSE06": {"valence": -6.55, "conduction": -4.603}, "HSE06_with_spin_orbit_shift": {"valence": -6.542, "conduction": -4.604}}, "edges_in_this_cell's_zone": ["0.25 Å⁻¹ from Γ", "Γ"], "gap_eV": 1.937, "least_direct_gap_eV": 1.941, "vacuum_rise_from_far_to_facing_side_eV": 0.0, "before_relaxing": {"symbols": ["Hf", "Hf", "S", "S", "S", "S", "S", "S"], "cell": [[3.627681, 0.0, 0.0], [0.0, 5.182528, 0.0], [0.0, 0.0, 19.890601]], "positions": [[2.720761, 0.718521, 11.319666], [0.90692, 3.279243, 8.570935], [0.90692, 4.841576, 12.849191], [0.90692, 0.702165, 9.474437], [2.720761, 3.295599, 10.416165], [0.90692, 1.742153, 12.890601], [2.720761, 2.255611, 7.0], [2.720761, 4.338716, 7.041411]]}, "relaxed": {"symbols": ["Hf", "Hf", "S", "S", "S", "S", "S", "S"], "cell": [[3.589597, 0.0, 0.0], [0.0, 5.108571, 0.0], [0.0, 0.0, 19.871308]], "positions": [[2.692198, 0.693097, 11.312253], [0.897399, 3.247617, 8.559054], [0.897399, 4.76112, 12.862485], [0.897399, 0.693672, 9.459936], [2.692198, 3.247043, 10.411372], [0.897399, 1.72512, 12.871308], [2.692198, 2.215595, 7.0], [2.692198, 4.288166, 7.008822]]}}, "alignment": "type II, with electrons in HfS₃ and holes in SnS, 0.57 eV apart", "barriers_from_first_into_second_eV": {"electron": -1.56, "hole": 1.371}, "stack": {"principal_strains": [[0.0013, -0.0281], [0.0307, -0.0013]], "spacing_A": 3.418, "rigid_binding_meV_per_A2": 16.9, "rise_of_second_sheet_by_the_dipole_eV": 0.047, "before_relaxing": {"symbols": ["Sn", "S", "Sn", "S", "Sn", "S", "Sn", "S", "Sn", "S", "Sn", "S", "Sn", "S", "Sn", "S", "Sn", "S", "Sn", "S", "Sn", "S", "Sn", "S", "Sn", "S", "Sn", "S", "Sn", "S", "Sn", "S", "Sn", "S", "Sn", "S", "Hf", "Hf", "S", "S", "S", "S", "S", "S", "Hf", "Hf", "S", "S", "S", "S", "S", "S", "Hf", "Hf", "S", "S", "S", "S", "S", "S", "Hf", "Hf", "S", "S", "S", "S", "S", "S", "Hf", "Hf", "S", "S", "S", "S", "S", "S", "Hf", "Hf", "S", "S", "S", "S", "S", "S", "Hf", "Hf", "S", "S", "S", "S", "S", "S", "Hf", "Hf", "S", "S", "S", "S", "S", "S"], "cell": [[8.929113, 0.0, 0.0], [-3.608276, 16.912117, 0.0], [0.0, 0.0, 26.703779]], "positions": [[5.444097, 1.692942, 9.953471], [2.883636, 1.125744, 9.53263], [2.668186, 0.75338, 7.0], [-0.12326, 15.219175, 7.420841], [4.241338, 7.330315, 9.953471], [1.680878, 6.763116, 9.53263], [1.465427, 6.390753, 7.0], [2.282257, 3.94443, 7.420841], [2.066807, 3.572066, 9.953471], [-0.493654, 3.004868, 9.53263], [8.220008, 2.632504, 7.0], [0.107725, 0.186182, 7.420841], [5.213112, 16.725935, 9.953471], [2.652651, 16.158737, 9.53263], [2.4372, 15.786373, 7.0], [3.25403, 13.340051, 7.420841], [3.03858, 12.967687, 9.953471], [0.478119, 12.400489, 9.53263], [0.262669, 12.028125, 7.0], [1.079498, 9.581802, 7.420841], [0.864048, 9.209439, 9.953471], [-1.696413, 8.64224, 9.53263], [7.017249, 8.269877, 7.0], [-1.095033, 5.823554, 7.420841], [7.618629, 5.451191, 9.953471], [5.058168, 4.883992, 9.53263], [4.842718, 4.511629, 7.0], [5.659547, 2.065306, 7.420841], [-0.338711, 14.846811, 9.953471], [-2.899171, 14.279613, 9.53263], [5.814491, 13.907249, 7.0], [-2.297792, 11.460926, 7.420841], [6.41587, 11.088563, 9.953471], [3.855409, 10.521364, 9.53263], [3.639959, 10.149001, 7.0], [4.456789, 7.702678, 7.420841], [0.985664, 12.80896, 15.391526], [4.001673, 11.751759, 18.144725], [4.930278, 10.499132, 13.841294], [2.434709, 13.865492, 17.243843], [2.552629, 10.695227, 16.292407], [3.06755, 13.01183, 13.832471], [1.919788, 11.548889, 19.703779], [3.191407, 9.833557, 19.694957], [4.120011, 8.580931, 15.391526], [7.136021, 7.52373, 18.144725], [-0.864487, 6.271103, 13.841294], [5.569056, 9.637463, 17.243843], [5.686977, 6.467197, 16.292407], [6.201897, 8.783801, 13.832471], [5.054135, 7.320859, 19.703779], [6.325754, 5.605528, 19.694957], [-1.911719, 10.694946, 15.391526], [1.104291, 9.637745, 18.144725], [2.032895, 8.385117, 13.841294], [-0.462674, 11.751477, 17.243843], [-0.344753, 8.581212, 16.292407], [0.170168, 10.897816, 13.832471], [-0.977595, 9.434874, 19.703779], [0.294024, 7.719543, 19.694957], [1.222629, 6.466916, 15.391526], [4.238638, 5.409715, 18.144725], [5.167243, 4.157088, 13.841294], [2.671673, 7.523448, 17.243843], [2.789594, 4.353183, 16.292407], [3.304515, 6.669786, 13.832471], [2.156752, 5.206845, 19.703779], [3.428371, 3.491514, 19.694957], [4.356976, 2.238887, 15.391526], [7.372985, 1.181686, 18.144725], [4.693314, 16.841176, 13.841294], [5.80602, 3.295419, 17.243843], [2.315665, 17.037271, 16.292407], [6.438862, 2.441757, 13.832471], [5.291099, 0.978815, 19.703779], [2.954443, 16.175601, 19.694957], [7.254358, 4.352902, 15.391526], [1.341255, 3.295701, 18.144725], [2.26986, 2.043074, 13.841294], [-0.22571, 5.409434, 17.243843], [-0.107789, 2.239168, 16.292407], [0.407132, 4.555772, 13.832471], [8.188482, 3.09283, 19.703779], [0.530989, 1.377499, 19.694957], [-2.148683, 17.03699, 15.391526], [0.867326, 15.979789, 18.144725], [1.795931, 14.727161, 13.841294], [2.908637, 1.181404, 17.243843], [-0.581718, 14.923256, 16.292407], [3.541479, 0.327742, 13.832471], [-1.214559, 15.776918, 19.703779], [0.05706, 14.061587, 19.694957], [3.883047, 14.922975, 15.391526], [-2.030057, 13.865774, 18.144725], [-1.101452, 12.613147, 13.841294], [5.332091, 15.979507, 17.243843], [5.450012, 12.809241, 16.292407], [5.964933, 15.125845, 13.832471], [4.817171, 13.662903, 19.703779], [6.08879, 11.947572, 19.694957]]}, "relaxed": {"symbols": ["Sn", "S", "Sn", "S", "Sn", "S", "Sn", "S", "Sn", "S", "Sn", "S", "Sn", "S", "Sn", "S", "Sn", "S", "Sn", "S", "Sn", "S", "Sn", "S", "Sn", "S", "Sn", "S", "Sn", "S", "Sn", "S", "Sn", "S", "Sn", "S", "Hf", "Hf", "S", "S", "S", "S", "S", "S", "Hf", "Hf", "S", "S", "S", "S", "S", "S", "Hf", "Hf", "S", "S", "S", "S", "S", "S", "Hf", "Hf", "S", "S", "S", "S", "S", "S", "Hf", "Hf", "S", "S", "S", "S", "S", "S", "Hf", "Hf", "S", "S", "S", "S", "S", "S", "Hf", "Hf", "S", "S", "S", "S", "S", "S", "Hf", "Hf", "S", "S", "S", "S", "S", "S"], "cell": [[8.929113, 0.0, 0.0], [-3.608276, 16.912117, 0.0], [0.0, 0.0, 26.236794]], "positions": [[5.424876, 1.710151, 9.994725], [2.880107, 1.105376, 9.549538], [2.662356, 0.768347, 7.002696], [-0.114502, 15.201546, 7.464452], [4.240043, 7.356211, 10.003301], [1.685573, 6.744134, 9.572405], [1.462513, 6.406882, 7.015176], [2.287948, 3.925736, 7.451661], [2.066463, 3.600062, 10.010217], [-0.48815, 2.976115, 9.567399], [8.214065, 2.649124, 7.011423], [0.111774, 0.161137, 7.427898], [5.219001, 16.752843, 9.974208], [2.659224, 16.144883, 9.566431], [2.425583, 15.805012, 7.010361], [3.259494, 13.319558, 7.422181], [3.0364, 12.996755, 9.969316], [0.481342, 12.382993, 9.567967], [0.252424, 12.04371, 7.011919], [1.087783, 9.564671, 7.442246], [0.853861, 9.23551, 9.995905], [-1.693544, 8.615348, 9.552528], [7.007709, 8.286722, 7.004091], [-1.086112, 5.802688, 7.438925], [7.604969, 5.46632, 9.980019], [5.05645, 4.868969, 9.546989], [4.830149, 4.52887, 7.0], [5.668057, 2.048913, 7.448673], [-0.354587, 14.864205, 10.020251], [-2.896882, 14.24973, 9.548252], [5.811425, 13.921592, 7.002065], [-2.290647, 11.438929, 7.458427], [6.408332, 11.104243, 10.007941], [3.858069, 10.505237, 9.560197], [3.632556, 10.165473, 7.006924], [4.462445, 7.684578, 7.45063], [0.98091, 12.814252, 14.971273], [4.002189, 11.7516, 17.676379], [4.948321, 10.477006, 13.414928], [2.430024, 13.867745, 16.821737], [2.550572, 10.693815, 15.832452], [3.055845, 13.017441, 13.452877], [1.94124, 11.529315, 19.235894], [3.171717, 9.858619, 19.231345], [4.123777, 8.577794, 14.97239], [7.138927, 7.52336, 17.678862], [-0.842527, 6.266805, 13.444033], [5.572022, 9.639242, 16.813116], [5.686603, 6.46952, 15.834852], [6.180268, 8.80582, 13.397644], [5.077369, 7.30053, 19.235966], [6.304169, 5.628177, 19.2323], [-1.912651, 10.698575, 14.965481], [1.105835, 9.638255, 17.67851], [2.066848, 8.357419, 13.412793], [-0.462969, 11.75037, 16.813229], [-0.342237, 8.581459, 15.833114], [0.143711, 10.921668, 13.403054], [-0.95717, 9.415383, 19.236322], [0.27282, 7.744576, 19.232021], [1.224054, 6.464235, 14.976955], [4.239912, 5.407959, 17.679783], [5.19225, 4.125718, 13.392884], [2.673447, 7.524881, 16.818079], [2.791751, 4.353424, 15.830952], [3.284319, 6.6776, 13.418585], [2.178069, 5.185933, 19.234571], [3.405465, 3.512434, 19.232417], [4.359169, 2.242255, 14.96641], [7.374798, 1.181958, 17.678193], [4.701016, 16.821968, 13.447581], [5.805019, 3.295738, 16.815371], [5.923849, 0.123483, 15.834337], [6.434322, 2.464106, 13.431204], [5.311906, 0.959856, 19.236322], [2.933723, 16.201605, 19.232479], [7.252782, 4.360847, 14.975473], [1.342763, 3.294642, 17.677554], [2.284508, 2.012603, 13.410563], [-0.222088, 5.405335, 16.821374], [-0.106972, 2.240138, 15.833106], [0.373396, 4.586113, 13.396714], [8.210028, 3.072442, 19.236281], [0.510959, 1.401556, 19.231516], [1.460671, 0.121116, 14.973885], [0.869349, 15.979307, 17.6802], [1.828627, 14.690657, 13.391159], [2.91221, 1.183464, 16.812136], [-0.581622, 14.926039, 15.832323], [3.527679, 0.352193, 13.398339], [-1.191315, 15.756862, 19.236794], [0.034672, 14.08366, 19.232902], [3.881309, 14.920585, 14.980591], [-2.028306, 13.865137, 17.680057], [-1.080341, 12.595398, 13.402246], [5.335879, 15.978171, 16.821625], [5.452774, 12.81118, 15.832923], [-2.987854, 15.157482, 13.39641], [4.837688, 13.641395, 19.234466], [6.065521, 11.96856, 19.231612]]}}, "run_times": ["r²SCAN+rVV10 relaxation of a free sheet in VASP, on 8×8 k-points (4 atoms): 1,563 s on 16 vCPUs (AMD EPYC).", "r²SCAN and HSE06 bands of a free sheet in VASP, on 12×12 k-points (4 atoms): 526 s on 16 vCPUs (AMD EPYC).", "r²SCAN bands of a free sheet with spin–orbit coupling in VASP, on 36×36 k-points (4 atoms): 2,094 s on 16 vCPUs (AMD EPYC).", "r²SCAN+rVV10 relaxation of a free sheet in VASP, on 9×6 k-points (8 atoms): 1,474 s on 16 vCPUs (AMD EPYC).", "r²SCAN and HSE06 bands of a free sheet in VASP, on 14×10 k-points (8 atoms): 429 s on 60 vCPUs (Intel Xeon).", "r²SCAN bands of a free sheet with spin–orbit coupling in VASP, on 14×10 k-points (8 atoms): 334 s on 60 vCPUs (AMD EPYC).", "r²SCAN+rVV10 search for the stack's spacing in VASP, on 3×2 k-points (100 atoms): 4,549 s on 60 vCPUs (AMD EPYC).", "r²SCAN+rVV10 relaxation of the stack in VASP, on 3×2 k-points (100 atoms): 4,007 s on 60 vCPUs (AMD EPYC).", "r²SCAN+rVV10 energy and dipole of the stack in VASP, on 3×2 k-points (100 atoms): 1,711 s on 60 vCPUs (AMD EPYC).", "r²SCAN+rVV10 energy and dipole of the stack's lower sheet in VASP, on 3×2 k-points (36 atoms): 579 s on 60 vCPUs (AMD EPYC).", "r²SCAN+rVV10 energy and dipole of the stack's upper sheet in VASP, on 3×2 k-points (64 atoms): 954 s on 60 vCPUs (Intel Xeon)."]}